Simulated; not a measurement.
{"material": "amorphous Si₆₈P₁₇Al₁₅ oxide", "nominal_atomic_percent": {"Al": 4.98, "O": 66.78, "P": 5.65, "Si": 22.59}, "how_its_cells_were_made": "The learned potential PET-MAD-S 1.6 cooled 6 melts of about 98 atoms (starting temperature 3900 to 4500 K) at 87 to 99 K/ps, with its pressure corrected to DFT's, to 45% of their starting temperature, and then to 300 K in a few ps. VASP, in r²SCAN+rVV10 without spin, then relaxed each glass's atoms and volume at 0 K. Springs kept the hot anions from pairing. So fast a quench leaves more disorder than a real glass has, and the composition may really crystallise or unmix.", "cell": "Number 6 of 6. One cell's values scatter about the glass's.", "atoms_in_the_cell": {"Al": 5, "O": 64, "P": 5, "Si": 22}, "structure": {"method": "A learned potential's quench, last relaxed in r²SCAN+rVV10 by our DFT code.", "cubic_cell_side_angstrom": 11.21, "positions_angstrom": {"Al": [[5.64, 2.18, 9.62], [0.13, 0.26, 1.52], [8.19, 2.53, 2.99], [8.18, 0.18, 0.9], [1.81, 11.02, 7.69]], "O": [[7.69, 0.96, 3.61], [6.65, 1.77, 8.21], [1.4, 9.68, 8.7], [6.22, 6.74, 7.04], [5.04, 0.98, 10.88], [2.07, 10.46, 6.07], [2.63, 3.21, 6.87], [10.5, 1.5, 5.44], [3.08, 8.26, 1.59], [9.49, 4.81, 0.95], [6.97, 3.6, 3.82], [3.89, 5.79, 7.71], [7.81, 3.22, 6.21], [0.48, 9.05, 4.45], [9.38, 3.04, 10.26], [8.05, 5.39, 5.13], [2.46, 5.7, 1.19], [5.77, 4.51, 5.9], [5.73, 7.39, 0.14], [3.73, 7.62, 9.63], [4.75, 9.76, 10.73], [8.11, 2.09, 1.31], [10.99, 8.54, 6.98], [9.98, 7.1, 5.08], [6.51, 10.7, 1.12], [9.72, 3.09, 3.55], [1.04, 3.22, 4.57], [6.75, 3.17, 10.5], [1.56, 7.05, 8.28], [7.46, 8.99, 6.89], [2.39, 7.88, 5.67], [10.63, 8.07, 9.52], [0.33, 1.17, 3.01], [9.71, 10.88, 1.4], [0.72, 1.31, 0.23], [0.04, 3.36, 6.93], [1.39, 10.25, 1.61], [2.96, 9.67, 3.71], [4.05, 10.8, 1.59], [2.34, 6.54, 3.59], [7.47, 7.8, 4.51], [0.47, 3.94, 11.1], [4.72, 6.38, 2.36], [8.31, 7.15, 8.65], [4.3, 3.02, 8.94], [5.5, 1.29, 4.92], [6.1, 8.51, 9.0], [3.14, 0.83, 8.05], [10.06, 5.52, 9.69], [1.68, 2.59, 9.27], [7.05, 5.57, 1.38], [0.38, 0.89, 7.59], [2.78, 3.15, 0.35], [9.33, 1.87, 7.65], [4.12, 6.2, 5.24], [4.75, 4.93, 0.19], [1.73, 5.43, 5.76], [8.81, 7.18, 0.09], [2.61, 5.23, 9.87], [6.64, 10.2, 4.63], [7.68, 0.63, 6.07], [9.26, 9.61, 5.17], [8.97, 6.56, 2.76], [8.03, 0.78, 10.47]], "P": [[2.62, 6.5, 5.09], [10.69, 1.88, 6.92], [5.14, 10.92, 0.48], [6.75, 0.56, 4.77], [7.12, 4.16, 5.22]], "Si": [[1.98, 9.4, 4.95], [7.76, 1.84, 7.14], [7.05, 7.84, 7.92], [11.02, 2.25, 4.01], [10.5, 8.6, 5.45], [2.8, 9.8, 2.09], [8.63, 6.69, 4.31], [8.06, 2.34, 10.86], [3.16, 6.76, 2.15], [5.02, 5.81, 6.58], [1.4, 3.77, 6.03], [7.71, 9.19, 5.31], [8.58, 6.08, 1.27], [2.98, 2.39, 8.31], [10.18, 4.32, 10.77], [5.58, 6.04, 1.01], [9.46, 7.02, 9.79], [2.92, 6.44, 8.87], [0.57, 8.37, 8.4], [5.07, 8.28, 10.19], [3.14, 4.69, 0.09], [1.38, 2.61, 10.86]]}}, "density": {"method": "The volume that VASP's r²SCAN+rVV10 gave after the learned potential's quench.", "known_error": "It was 4% from the measured density (root mean square) in 45 oxide glasses and dense films.", "g_per_cm3": 2.28}, "thermal_conductivity": {"method": "Calculated by the harmonic theory of Allen and Feldman, in r²SCAN+rVV10 without spin, by our plane-wave PAW DFT code. That relaxed the cell's atoms again at its volume, to 0.003 eV/Å, and found its force constants by perturbation theory, at 500 eV and Γ. They were interpolated to 4×4×4 wavevectors, with the long-ranged forces of the Born charges. A mode's diffusivity sums its couplings to the others by the heat flux, and we gave that sum's delta function a Gaussian's standard deviation of 1.6 meV, which is four spacings of the lower half of the modes. The modes have Bose–Einstein statistics, and the structure is frozen at every temperature. Anharmonicity, the long free paths of sound waves, any electrons' heat and a film's interfaces are left out.", "known_error": "It usually reads low, and it failed its check on films. For about 55 bulk oxide glasses at room temperature, it gave a median 0.8 of the measured value, and 0.65 to 1.1 for eight in ten. About a quarter of those were measured as diffusivities, which we multiplied by our own heat capacities. For 19 oxide and nitride films the median was 0.8 too, but that range was 0.5 to 1.6, and it predicted the changes between one laboratory's films no better than assuming none. In–Zn and In–Ga–Zn oxides read 0.45 to 0.75, and no oxide of Hf or Zr could be checked. Other temperatures are nearly unchecked, and the cold values can be much lower still, as Si₃N₄'s was at 100 K.", "at_300_k_w_per_m_k": 0.885, "along_x_y_and_z_at_300_k_w_per_m_k": [0.978, 0.808, 0.87], "by_temperature_w_per_m_k": {"100 K": 0.457, "150 K": 0.625, "200 K": 0.74, "250 K": 0.823, "300 K": 0.885, "400 K": 0.972, "500 K": 1.03, "600 K": 1.06}}, "dielectric_response": {"method": "Perturbation theory in r²SCAN+rVV10 by our DFT code, on a shifted 2×2×2 mesh, with the ions' part from the harmonic modes at Γ. One soft mode can dominate that part in a cell.", "known_error": "These weren't themselves checked against measurements. In 356 oxide cells both constants were a median 2% above those of a method in VASP, whose static constant erred by about 25% against measured oxides. That one was 1.6 to 1.8 times too high for five of nine films with much La or Zr, and only 0.4 to 0.6 of the four highest measured constants, those of Nb₂O₅, SrTa₂O₆, LaLuO₃ and a bismuth borate.", "electronic_dielectric_constant": 2.18, "static_dielectric_constant": 4.0, "mean_born_charges_e": {"Al": 2.71, "O": -1.59, "P": 3.53, "Si": 3.19}}, "run_times": ["r²SCAN+rVV10 relaxation, perturbation theory with a field and Allen–Feldman sums in our DFT code (96 atoms): 426 s on 16 vCPUs (AMD EPYC)."]}